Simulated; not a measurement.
{"subject": "A step of wet etching: the Al–N bond of Al(NH₂)₂(NH₃)–NHAl(NH₂)₂(NH₃), attacked in water by H₃PO₄, with 3 further water molecules", "context": "The cluster is a free molecule that stands for one site of AlN, with no lattice to hold it. A metal starts with at most four neighbours here, fewer than it has in many solids, and so may react far more easily than its film. Its levels include its uptake of water, which is taken to be fast, so they aren't like for like with a nonmetal's. It can take up only the case's own few waters, which it shares with any second metal, so it may still have too few. The etchant is met in hot phosphoric acid. Clusters and etchants are crossed systematically, so this needn't be a workable etch, and one step's rate isn't a film's etch rate.", "cluster_smiles": "[NH2][Al]([NH2])(<-[NH3])[NH:2][Al:1]([NH2])([NH2])<-[NH3]", "etchant_smiles": "[OH:3]P(O)(O)=O", "numbered_atoms": "1 is the centre, 2 leaves it, and 3 or an atom like it attacks. Protons on N, O, S and halogens are free to move, so the names are of the starting forms.", "total_charge": 0, "method": {"search": "A learned potential (OrbMol-v2), with a correction for the solvent that we fitted to DFT, searched at random for the complexes, intermediates and saddles, with protons passing directly or by way of the other molecules. It kept only paths on which the named etchant breaks the named bond, though a water may bind the centre too, and which leave the cluster's other bonds whole. So an attack by another of the molecules, on another bond or on a capping group may be faster. It also left out structures with a further bridge to a metal, which can be much lower. Most of that search ran on a quicker network that we taught to copy the potential, which then refined the lowest. A second search tried more of the waters on each metal, and other ways of sharing them and their protons, at the minima and saddles of the likelier paths, and a third did so again at those that then seemed to decide the barrier. DFT converged those that seemed clearly lower, and ωB97M-V chose among them. B3LYP-D4 binds each of a metal's ligands about 10 kJ/mol more weakly than ωB97M-V. That, and its liking for H₃O⁺, were then allowed for in choosing those forms, the paths and the side wells. All structures are closed shells, so no path by way of radicals, or of the solid's own electrons and holes, was searched.", "structures_and_vibrations": "B3LYP-D4 in PySCF, in a C-PCM continuum of water with SMD's radii (but at least 2 Å for metals), then converged the lowest candidates, followed each saddle downhill to both its ends by relaxations in short steps, and gave the vibrations, by differences of its forces. Its basis is def2-SVP on H to F, and def2-TZVP on heavier atoms without the main groups' f functions, with diffuse functions on N, chalcogens and halogens. Every structure, vibration and energy here is from DFT or beyond. ", "energies": "Final energies are single points by PySCF, in the def2-TZVPD basis with density fitting, in SMD's continuum of water at 25 °C, with SMD18's radii for Br and I and at least 2 Å for each metal. Elements past Kr have def2's scalar-relativistic core potentials, and there is no other relativity, no spin–orbit coupling and no counterpoise correction. The second continuum is C-PCM, with 1.2 times the van der Waals radii (1.32 Å for H, and at least 2.4 Å for metals) and no surface tensions. The values in a vacuum are on the same structures. There most ions with two or more negative charges don't bind their last electrons, which only the basis holds in. CCSD(T) is a composite estimate of its basis limit in a vacuum, with ωB97M-V's solvation energy added: Hartree–Fock in quadruple zeta, MP2's correlation extrapolated from triple and quadruple zeta (both by PySCF), and Psi4's DLPNO-CCSD(T) less its local MP2 in triple zeta, with its normal cut-offs, but for a tight one on pairs and looser ones on triples. The bases are jun-cc-pV(n+d)Z for H, B to F and Al to Cl, cc-pwCVnZ for the d block, and aug-cc-pwCVnZ less its highest diffuse shell for the heavier p block, with core potentials from Cu on. The d block's outer cores and the heavier p block's d shells are correlated, and other cores are frozen. On 14 small reactions of ours, the local approximation was 0.014 eV (0.6% of their mean size) from canonical CCSD(T) on average, and at most 0.04 eV (3%), and bound every complex a little too weakly.", "charges_and_bond_orders": "Charges, Wiberg's bond orders (both in intrinsic atomic orbitals) and frontier levels are ωB97M-V's in SMD. Atoms are numbered by their lines in that point's own structure, and angles are in degrees.", "free_energies": "A free energy adds to each method's energy the zero-point and thermal terms of a rigid rotor and harmonic oscillator, with Grimme's free-rotor entropy for soft modes, at 1 mol/L. Each state is the lowest arrangement that was found for it, with no symmetry number or entropy of conformers, so values are for one bond. Changes of conformer and of hydrogen bonds, the moves of protons away from an intermediate's centre or within the reactants' and products' complexes, and a metal's uptake of water are all taken to be fast.", "barriers_and_rates": "The barrier is the largest rise in free energy along the path, from the separate reactants, their complex, or any intermediate that is reached before that rise's top. B3LYP-D4, with estimated thermal terms, judges which minima off the path are so reached. But where such a minimum seemed deep enough to raise the barrier, and its way in lay within about 30 kJ/mol of that top, ωB97M-V at 25 °C settles it for all methods. Every method's barrier is along the path that is lowest by ωB97M-V, which needn't be its own lowest. Rates are Eyring's, with no tunnelling or recrossing. The continuum is that of pure water at 25 °C at every temperature, which is a rough stand-in for a hot or concentrated bath, and its own entropy is counted in the energy. Bringing molecules together costs a gas's entropy here, so a barrier from the separate reactants probably grows too fast with temperature, by roughly 15 kJ/mol in 100 K, and these rates give no reliable activation energy."}, "known_errors": "These calculations missed their check against measurements, in every method. On 31 measured rates of molecules in water, ωB97M-V's barriers are 13 kJ/mol (17%) off on average, which is over a hundredfold in rate. It orders 49 of 53 clearly different pairs of molecules' rates rightly, but its differences are about as far off as the measured ones are large. Against 19 etch rates of Si, Ge and their compounds, each taken as one site's barrier, it's 27 kJ/mol (30%) off, and orders only 16 of 21 clear pairs rightly, so it doesn't predict selectivities. Its 22 activation energies are 30 kJ/mol (51%) too low on average. No molecule tested an oxidation, fluoride's attack on Si, or any bond of Si or Ge but Si–O, and nothing tested HfO₂, ZrO₂, a low-k film or any III–V compound but AlN. For metals, ωB97M-V's barriers are 15 kJ/mol (29%) too low on average for eight exchanges on dissolved Al and Ga. Against nine etch rates of metals' oxides they are 44 (54%) too low, and order only 8 of 14 clear pairs rightly. In our own tests, three new searches in place of the one, with an earlier and less thorough way of following them up, moved 102 barriers by 4 kJ/mol (6%) on average, 13 of them by over 10, and by at most 26. Converging and vibrating the structures again in a triple-zeta basis on every atom moved 21 smaller cases' barriers by 1.2 kJ/mol (1.4%) on average, and by at most 4. The forces leave out the grid's response. Adding it, on a finer grid, moved 34 structures' free energies by 0.3 kJ/mol on average (0.4% of a typical barrier), and by at most 3.", "separate_reactants": {"about": "The zero of every level is the cluster alone at 1 mol/L, and the etchant together with its waters at 1 mol/L, each in the continuum. The cluster's form has NH₂(Al) and NH₂(Al)(Al) in place of the named form's NH(Al)(Al) and NH₃(Al), since none was found that is clearly lower by ωB97M-V. Its metal has taken up no more water there, so the other levels include any that it then binds.", "cluster": {"centre": "Al6", "centre's_charge": 1.43, "centre's_neighbours": [{"atoms": "Al6–N5", "group": "NH₂(Al), which leaves", "length_ang": 1.919, "bond_order": 0.46, "charge": -1.05, "hydrogen_bonds_accepted": 0}, {"atoms": "Al6–N7", "group": "NH₂", "length_ang": 1.812, "bond_order": 0.75, "charge": -1.11, "hydrogen_bonds_accepted": 0, "angle_from_the_leaving_atom": 119}, {"atoms": "Al6–N8", "group": "NH₂", "length_ang": 1.807, "bond_order": 0.75, "charge": -1.11, "hydrogen_bonds_accepted": 0, "angle_from_the_leaving_atom": 107}, {"atoms": "Al6–N9", "group": "NH₃", "length_ang": 1.961, "bond_order": 0.4, "charge": -0.84, "hydrogen_bonds_accepted": 0, "angle_from_the_leaving_atom": 98}], "highest_filled_eV": -8.547, "lowest_empty_eV": 0.521}, "etchant_with_its_waters": {"molecules": "H₃PO₄ + 3 H₂O", "highest_filled_eV": -11.023, "imaginary_modes_counted_as_real_per_cm": ["14i"]}}, "mechanism": "binding first: the metal takes a new group, beside its waters or in place of one, and the bond breaks afterwards", "lowest_path_found": [{"point": "the reactants' complex", "molecules": "Al₂H₂₃N₇O₃²⁺ + HPO₄²⁻", "free_energy_at_25_C_kJ_per_mol": {"ωB97M-V": -340.9, "PBE0-D3(BJ)": -334.2, "r²SCAN-D4": -349.8, "LC-ωPBE-D3(BJ)": -356.4, "ωB97M-V in C-PCM": -292.5}, "energy_without_thermal_terms_by_ωB97M-V_kJ_per_mol": -458.2, "centre": "Al6", "centre's_charge": 1.45, "centre's_neighbours": [{"atoms": "Al6–N5", "group": "NH₂(Al), which leaves", "length_ang": 1.901, "bond_order": 0.51, "charge": -1.02, "hydrogen_bonds_accepted": 0}, {"atoms": "Al6–N7", "group": "NH₃", "length_ang": 2.075, "bond_order": 0.35, "charge": -0.79, "hydrogen_bonds_accepted": 0, "angle_from_the_leaving_atom": 91}, {"atoms": "Al6–N8", "group": "NH₃", "length_ang": 2.021, "bond_order": 0.39, "charge": -0.82, "hydrogen_bonds_accepted": 0, "angle_from_the_leaving_atom": 91}, {"atoms": "Al6–N9", "group": "NH₃", "length_ang": 1.979, "bond_order": 0.41, "charge": -0.83, "hydrogen_bonds_accepted": 0, "angle_from_the_leaving_atom": 114}, {"atoms": "Al6–O17", "group": "OH", "length_ang": 1.777, "bond_order": 0.65, "charge": -0.97, "hydrogen_bonds_accepted": 0, "angle_from_the_leaving_atom": 126}]}, {"point": "saddle 1", "what": "Between the two ends of its descents, Al6–O10 forms.", "unstable_mode_per_cm": "81i", "that_mode_mostly_changes": ["Al6–O10"], "free_energy_at_25_C_kJ_per_mol": {"ωB97M-V": -323.2, "PBE0-D3(BJ)": -316.2, "r²SCAN-D4": -332.0, "LC-ωPBE-D3(BJ)": -338.0, "ωB97M-V in C-PCM": -284.0}, "energy_without_thermal_terms_by_ωB97M-V_kJ_per_mol": -444.8, "centre": "Al6", "centre's_charge": 1.44, "centre's_neighbours": [{"atoms": "Al6–N5", "group": "NH₂(Al), which leaves", "length_ang": 1.938, "bond_order": 0.48, "charge": -1.01, "hydrogen_bonds_accepted": 0}, {"atoms": "Al6–N7", "group": "NH₃", "length_ang": 2.014, "bond_order": 0.38, "charge": -0.82, "hydrogen_bonds_accepted": 0, "angle_from_the_leaving_atom": 139}, {"atoms": "Al6–N8", "group": "NH₃", "length_ang": 2.014, "bond_order": 0.38, "charge": -0.81, "hydrogen_bonds_accepted": 0, "angle_from_the_leaving_atom": 94}, {"atoms": "Al6–N9", "group": "NH₃", "length_ang": 2.052, "bond_order": 0.38, "charge": -0.81, "hydrogen_bonds_accepted": 0, "angle_from_the_leaving_atom": 89}, {"atoms": "Al6–O10", "group": "O(P)", "length_ang": 2.971, "bond_order": 0.08, "charge": -1.08, "hydrogen_bonds_accepted": 2, "angle_from_the_leaving_atom": 76}, {"atoms": "Al6–O17", "group": "OH", "length_ang": 1.779, "bond_order": 0.63, "charge": -0.99, "hydrogen_bonds_accepted": 0, "angle_from_the_leaving_atom": 111}]}, {"point": "intermediate 1", "what": "an intermediate with the bond whole, and a new group other than water on the metal", "molecules": "Al₂H₂₄PN₇O₇", "free_energy_at_25_C_kJ_per_mol": {"ωB97M-V": -383.5, "PBE0-D3(BJ)": -373.5, "r²SCAN-D4": -395.8, "LC-ωPBE-D3(BJ)": -402.1, "ωB97M-V in C-PCM": -332.0}, "energy_without_thermal_terms_by_ωB97M-V_kJ_per_mol": -507.7, "centre": "Al6", "centre's_charge": 1.38, "centre's_neighbours": [{"atoms": "Al6–N5", "group": "NH₂(Al), which leaves", "length_ang": 1.996, "bond_order": 0.44, "charge": -0.99, "hydrogen_bonds_accepted": 0}, {"atoms": "Al6–N7", "group": "NH₃", "length_ang": 2.101, "bond_order": 0.34, "charge": -0.79, "hydrogen_bonds_accepted": 0, "angle_from_the_leaving_atom": 90}, {"atoms": "Al6–N8", "group": "NH₃", "length_ang": 2.113, "bond_order": 0.33, "charge": -0.79, "hydrogen_bonds_accepted": 0, "angle_from_the_leaving_atom": 90}, {"atoms": "Al6–N9", "group": "NH₃", "length_ang": 2.071, "bond_order": 0.36, "charge": -0.8, "hydrogen_bonds_accepted": 0, "angle_from_the_leaving_atom": 176}, {"atoms": "Al6–O14", "group": "O(P)", "length_ang": 1.858, "bond_order": 0.47, "charge": -1.03, "hydrogen_bonds_accepted": 1, "angle_from_the_leaving_atom": 95}, {"atoms": "Al6–O17", "group": "OH", "length_ang": 1.869, "bond_order": 0.47, "charge": -0.93, "hydrogen_bonds_accepted": 1, "angle_from_the_leaving_atom": 90}]}, {"point": "saddle 2", "what": "Between the two ends of its descents, Al6–N5 breaks.", "unstable_mode_per_cm": "100i", "that_mode_mostly_changes": ["N5–Al6"], "free_energy_at_25_C_kJ_per_mol": {"ωB97M-V": -324.7, "PBE0-D3(BJ)": -322.8, "r²SCAN-D4": -336.3, "LC-ωPBE-D3(BJ)": -340.2, "ωB97M-V in C-PCM": -284.7}, "energy_without_thermal_terms_by_ωB97M-V_kJ_per_mol": -443.0, "centre": "Al6", "centre's_charge": 1.44, "centre's_neighbours": [{"atoms": "Al6–N5", "group": "NH₂(Al), which leaves", "length_ang": 3.082, "bond_order": 0.07, "charge": -1.07, "hydrogen_bonds_accepted": 0}, {"atoms": "Al6–N7", "group": "NH₃", "length_ang": 1.993, "bond_order": 0.39, "charge": -0.82, "hydrogen_bonds_accepted": 0, "angle_from_the_leaving_atom": 70}, {"atoms": "Al6–N8", "group": "NH₃", "length_ang": 2.059, "bond_order": 0.35, "charge": -0.8, "hydrogen_bonds_accepted": 0, "angle_from_the_leaving_atom": 85}, {"atoms": "Al6–N9", "group": "NH₃", "length_ang": 1.977, "bond_order": 0.4, "charge": -0.82, "hydrogen_bonds_accepted": 0, "angle_from_the_leaving_atom": 171}, {"atoms": "Al6–O14", "group": "O(P)", "length_ang": 1.827, "bond_order": 0.5, "charge": -1.04, "hydrogen_bonds_accepted": 1, "angle_from_the_leaving_atom": 88}, {"atoms": "Al6–O17", "group": "OH", "length_ang": 1.788, "bond_order": 0.61, "charge": -0.98, "hydrogen_bonds_accepted": 0, "angle_from_the_leaving_atom": 78}]}, {"point": "the products' complex", "molecules": "AlH₁₀PN₃O₅⁻ + AlH₁₄N₄O₂⁺", "free_energy_at_25_C_kJ_per_mol": {"ωB97M-V": -428.8, "PBE0-D3(BJ)": -412.1, "r²SCAN-D4": -434.4, "LC-ωPBE-D3(BJ)": -442.6, "ωB97M-V in C-PCM": -375.2}, "energy_without_thermal_terms_by_ωB97M-V_kJ_per_mol": -543.3, "centre": "Al6", "centre's_charge": 1.4, "centre's_neighbours": [{"atoms": "Al6–N5", "group": "NH₃(Al), which leaves", "length_ang": 4.313, "bond_order": 0, "charge": -0.8, "hydrogen_bonds_accepted": 0}, {"atoms": "Al6–N7", "group": "NH₃", "length_ang": 2.051, "bond_order": 0.34, "charge": -0.8, "hydrogen_bonds_accepted": 0}, {"atoms": "Al6–N8", "group": "NH₃", "length_ang": 2.061, "bond_order": 0.34, "charge": -0.79, "hydrogen_bonds_accepted": 0}, {"atoms": "Al6–N9", "group": "NH₃", "length_ang": 2.073, "bond_order": 0.35, "charge": -0.79, "hydrogen_bonds_accepted": 0}, {"atoms": "Al6–O12", "group": "O(P)", "length_ang": 1.942, "bond_order": 0.4, "charge": -1.09, "hydrogen_bonds_accepted": 0}, {"atoms": "Al6–O14", "group": "O(P)", "length_ang": 1.923, "bond_order": 0.4, "charge": -1.04, "hydrogen_bonds_accepted": 2}, {"atoms": "Al6–O17", "group": "OH", "length_ang": 1.816, "bond_order": 0.56, "charge": -1.02, "hydrogen_bonds_accepted": 0}]}], "barrier": {"at_25_C_kJ_per_mol": {"ωB97M-V": 58.8, "PBE0-D3(BJ)": 50.7, "r²SCAN-D4": 59.5, "LC-ωPBE-D3(BJ)": 61.9, "ωB97M-V in C-PCM": 47.4}, "range_over_the_methods_kJ_per_mol": 14.5, "that_range_as_percent_of_ωB97M-V's_barrier": 25, "by_ωB97M-V_it_runs": "from intermediate 1 to saddle 2", "its_parts_by_ωB97M-V_kJ_per_mol": {"energy_in_a_vacuum": -75.7, "the_continuum": 140.4, "zero_point_energy": -5.9, "thermal_enthalpy": -0.1, "minus_T_times_entropy": 0.2}, "the_same_rise_by_the_structures'_B3LYP-D4_kJ_per_mol": 48.1}, "rates": [{"celsius": 25, "barrier_by_ωB97M-V_kJ_per_mol": 58.8, "log10_of_the_rate_per_second_with_1_mol_per_L_of_etchant": {"ωB97M-V": 2.5, "PBE0-D3(BJ)": 3.9, "r²SCAN-D4": 2.4, "LC-ωPBE-D3(BJ)": 2.0, "ωB97M-V in C-PCM": 4.5}}, {"celsius": 80, "barrier_by_ωB97M-V_kJ_per_mol": 58.6, "log10_of_the_rate_per_second_with_1_mol_per_L_of_etchant": {"ωB97M-V": 4.2, "PBE0-D3(BJ)": 5.4, "r²SCAN-D4": 4.1, "LC-ωPBE-D3(BJ)": 3.7, "ωB97M-V in C-PCM": 5.9}}, {"celsius": 160, "barrier_by_ωB97M-V_kJ_per_mol": 58.2, "log10_of_the_rate_per_second_with_1_mol_per_L_of_etchant": {"ωB97M-V": 5.9, "PBE0-D3(BJ)": 6.9, "r²SCAN-D4": 5.8, "LC-ωPBE-D3(BJ)": 5.6, "ωB97M-V in C-PCM": 7.3}}], "net_reaction": {"about": "That bond's reaction with the neutral reagent, between separate molecules in the continuum with no explicit water, each at 1 mol/L but for water, which is pure. The form of [NH2][Al]([NH2])(<-[NH3])[NH][Al]([NH2])([NH2])<-[NH3] that is used has NH₂(Al) and NH₂(Al)(Al) in place of the named form's NH(Al)(Al) and NH₃(Al), since none was found that is clearly lower by ωB97M-V. The form of [NH2][Al]([NH2])(<-[NH3])[O]P(=O)(O)O that is used has NH₃(Al) and O(P) in place of the named form's NH₂(Al) and OH(P), since none was found that is clearly lower by ωB97M-V. Against eight measured equilibria, ωB97M-V's net reactions are 28 kJ/mol (109%) too favourable for the four in which HF replaces a borate's OH, and 6 (47%) off on average for the rest.", "smiles": "O=P(O)(O)O + [NH2][Al]([NH2])(<-[NH3])[NH][Al]([NH2])([NH2])<-[NH3] >> [NH2][Al]([NH2])(<-[NH3])[O]P(=O)(O)O + [NH2][Al]([NH2])([NH2])<-[NH3]", "free_energy_at_25_C_kJ_per_mol": {"ωB97M-V": -157.6, "PBE0-D3(BJ)": -154.2, "r²SCAN-D4": -158.4, "LC-ωPBE-D3(BJ)": -161.6, "CCSD(T)": -160.7, "ωB97M-V in C-PCM": -138.7}, "energy_without_thermal_terms_by_ωB97M-V_kJ_per_mol": -160.7}, "other_saddles_or_held_points": {"about": "These are the structures' own B3LYP-D4 energies, with no thermal terms, above the reactants' complex. None is on the paths above.", "list": [{"between": ["intermediate 1", "an intermediate with the bond whole, and a new group other than water on the metal"], "is_a_saddle": true, "energy_kJ_per_mol": 37.4, "changing_bonds_ang": ["N–H 1.42", "O–H 1.13"]}, {"between": ["the reactants' complex", "an intermediate with the bond whole, and a new group other than water on the metal"], "is_a_saddle": true, "energy_kJ_per_mol": 74.2, "changing_bonds_ang": ["Al–O 2.96"]}, {"between": ["the reactants' complex", "an intermediate with the bond whole, and a new group other than water on the metal"], "is_a_saddle": true, "energy_kJ_per_mol": 76.8, "changing_bonds_ang": ["Al–O 3.03"]}]}, "starts_in_the_search": 31141, "series": ["M(NH₂)₂(NH₃)–NHM(NH₂)₂(NH₃), in which what changes is the element M", "Al(NH₂)₂(NH₃)–NHAl(NH₂)₂(NH₃) with each etchant"], "structures_ang": {"the separate cluster": ["N -0.288 0.144 -3.298", "Al -0.572 0.514 -1.523", "N -0.086 2.144 -0.761", "N -2.333 0.245 -1.113", "N 0.661 -0.712 -0.620", "Al 0.566 -0.879 1.289", "N 1.920 -1.716 2.155", "N -1.065 -1.556 1.669", "N 0.776 1.016 1.747", "H -0.807 0.620 -4.036", "H 0.639 -0.074 -3.661", "H 0.790 2.569 -1.072", "H -0.787 2.887 -0.780", "H -2.863 -0.549 -1.466", "H 1.614 -0.431 -0.881", "H -2.744 0.535 -0.227", "H 0.549 -1.642 -1.037", "H 2.840 -1.302 2.295", "H 2.007 -2.729 2.211", "H -1.889 -1.361 1.104", "H -1.352 -1.898 2.584", "H 0.412 1.588 0.933", "H 0.258 1.290 2.587", "H 1.750 1.297 1.901"], "the reactants' complex": ["N 2.528 -3.019 -0.454", "Al 1.109 -1.473 -0.518", "N -0.291 -3.040 -0.189", "N 1.146 -1.399 1.559", "N -0.487 -0.212 -0.539", "Al -0.300 1.591 -1.112", "N -1.558 1.247 -2.726", "N 0.896 2.010 0.462", "N -1.661 2.817 -0.363", "O -2.399 0.644 4.321", "P -1.704 0.856 2.833", "O -2.695 1.670 2.002", "O -0.385 1.588 3.058", "O -1.530 -0.575 2.341", "O 2.450 -0.194 -0.467", "O 1.059 -1.744 -2.344", "O 0.862 2.202 -2.309", "H 3.421 -2.656 -0.794", "H 2.283 -3.800 -1.070", "H -1.099 -2.745 0.366", "H -0.664 -3.370 -1.083", "H 1.385 -2.282 2.015", "H 1.839 -0.719 1.880", "H 0.235 -1.104 1.955", "H 0.667 -1.010 -2.834", "H -2.493 0.911 -2.477", "H -1.157 0.541 -3.350", "H -2.584 1.490 4.758", "H 1.292 2.952 0.460", "H -1.252 3.720 -0.102", "H -2.457 3.033 -0.968", "H -2.057 2.411 0.522", "H 0.084 -3.866 0.284", "H 2.704 0.099 -1.351", "H 1.674 1.336 0.344", "H 0.476 1.858 1.398", "H -1.693 2.085 -3.299", "H 2.717 -3.428 0.465", "H -1.197 -0.687 -1.101", "H -0.887 -0.223 0.410", "H 1.725 2.486 -1.983"], "saddle 1": ["N 0.821 2.346 1.284", "Al 1.553 0.394 1.256", "N 2.059 0.658 3.306", "N -0.299 -0.138 2.003", "N 0.832 0.250 -0.648", "Al -0.002 -1.169 -1.672", "N -1.840 -1.898 -2.054", "N 0.051 -2.483 -0.146", "N -0.457 0.206 -3.125", "O -2.236 0.014 -0.112", "P -2.628 1.461 -0.419", "O -2.459 1.832 -1.885", "O -2.007 2.452 0.557", "O -4.269 1.553 -0.213", "O 3.181 1.102 0.723", "O 2.097 -1.379 1.389", "O 1.213 -2.087 -2.591", "H 1.333 2.912 0.603", "H -0.183 2.415 1.031", "H 1.491 1.317 3.845", "H 2.011 -0.235 3.803", "H -1.033 -0.117 1.269", "H -0.298 -1.078 2.405", "H -0.628 0.480 2.748", "H -4.530 1.353 0.700", "H -2.194 -1.781 -3.006", "H -1.983 -2.880 -1.806", "H 0.855 -2.231 0.473", "H -0.784 -2.504 0.444", "H -1.203 0.846 -2.778", "H 0.346 0.793 -3.367", "H -0.788 -0.200 -4.005", "H 3.026 0.980 3.390", "H -2.422 -1.321 -1.421", "H 0.192 -3.441 -0.477", "H 2.916 -1.568 0.914", "H 1.674 0.470 -1.191", "H 0.930 2.829 2.179", "H 0.251 1.079 -0.788", "H 3.927 0.498 0.828", "H 1.485 -1.729 -3.445"], "intermediate 1": ["N 1.982 -1.462 -0.360", "Al 1.929 0.332 0.618", "N 1.759 2.260 1.383", "N 3.830 0.731 -0.101", "N 0.071 -0.100 1.220", "Al -1.538 -0.155 0.040", "N -2.074 -2.010 0.869", "N -2.730 0.624 1.601", "N -3.278 -0.156 -1.083", "O -1.737 -0.325 -3.480", "P -0.513 -1.036 -2.876", "O 0.782 -0.209 -3.106", "O -0.347 -2.461 -3.413", "O -0.718 -1.138 -1.308", "O 2.770 -0.285 2.133", "O 1.300 1.178 -1.029", "O -1.174 1.583 -0.543", "H 1.028 -1.617 -0.723", "H 2.213 -2.234 0.269", "H 1.822 2.264 2.404", "H 0.863 2.694 1.143", "H 4.460 -0.057 0.073", "H 3.850 0.907 -1.108", "H 4.274 1.541 0.340", "H 0.333 1.464 -0.869", "H -1.384 -2.710 0.587", "H -2.978 -2.369 0.552", "H -2.385 0.414 2.542", "H -2.763 1.645 1.532", "H -3.855 0.683 -0.984", "H -3.908 -0.952 -0.960", "H -2.935 -0.187 -2.063", "H 2.479 2.908 1.050", "H -2.106 -2.033 1.892", "H -3.702 0.305 1.581", "H 1.190 0.600 -1.872", "H 2.180 -0.488 2.870", "H 2.616 -1.534 -1.158", "H 0.159 -1.011 1.680", "H -0.138 0.526 2.002", "H -1.626 1.872 -1.345"], "saddle 2": ["N 1.395 -1.682 0.720", "Al 1.815 0.210 1.395", "N 2.205 2.185 1.910", "N 2.303 0.667 -0.474", "N 0.093 0.391 2.012", "Al -2.092 -0.267 -0.060", "N -1.337 1.542 -0.423", "N -3.362 0.690 1.248", "N -3.485 -0.373 -1.458", "O -1.520 -0.826 -3.489", "P -0.293 -0.754 -2.570", "O 0.328 0.659 -2.560", "O 0.751 -1.830 -2.903", "O -0.792 -1.043 -1.082", "O 3.262 -0.264 2.322", "O 3.178 -1.832 -1.872", "O -2.206 -1.650 1.067", "H 0.607 -1.623 0.052", "H 1.106 -2.308 1.475", "H 3.159 2.483 1.688", "H 2.090 2.328 2.917", "H 2.877 -0.084 -0.886", "H 1.507 0.753 -1.143", "H 2.847 1.529 -0.567", "H 2.258 -1.817 -2.284", "H -0.735 1.741 0.385", "H -1.990 2.320 -0.540", "H -2.870 0.970 2.103", "H -3.811 1.535 0.886", "H -4.138 -1.148 -1.313", "H -2.979 -0.552 -2.351", "H -4.056 0.468 -1.584", "H 1.578 2.854 1.453", "H -0.720 1.490 -1.255", "H -4.114 0.064 1.551", "H 3.791 -1.806 -2.620", "H 3.483 -1.204 2.337", "H 2.167 -2.142 0.230", "H -0.487 -0.422 2.213", "H -0.177 1.133 2.655", "H -1.634 -2.386 0.816"], "the products' complex": ["N -2.662 -0.277 1.487", "Al -1.414 -1.893 1.840", "N -1.468 -1.427 3.887", "N -1.293 -2.072 -0.224", "N 0.153 -0.540 1.749", "Al 1.610 1.320 -1.859", "N 2.724 2.763 -2.800", "N 1.120 0.618 -3.734", "N 2.215 2.114 -0.042", "O -1.364 2.011 0.166", "P -0.897 1.519 -1.197", "O 0.095 2.535 -1.891", "O -2.037 1.103 -2.110", "O 0.173 0.344 -1.034", "O -2.935 -2.928 1.943", "O -0.161 -3.214 2.137", "O 2.905 0.047 -1.803", "H -2.216 0.552 1.052", "H -3.129 0.058 2.333", "H -2.159 -2.013 4.362", "H -0.568 -1.629 4.331", "H -2.213 -2.088 -0.671", "H -0.839 -2.952 -0.475", "H -0.756 -1.315 -0.676", "H 2.970 3.554 -2.198", "H 1.030 -0.991 2.019", "H 2.229 3.169 -3.600", "H 1.935 0.447 -4.328", "H 0.499 1.242 -4.254", "H 3.212 2.340 0.002", "H 1.709 2.972 0.191", "H 2.037 1.462 0.726", "H -1.697 -0.459 4.133", "H 3.608 2.396 -3.163", "H 0.629 -0.277 -3.658", "H -0.503 -4.110 2.025", "H -2.783 -3.823 2.269", "H -3.417 -0.558 0.856", "H 0.285 -0.165 0.795", "H 0.046 0.272 2.361", "H 3.325 -0.109 -0.948"]}, "run_times": ["search by a learned potential (OrbMol-v2) plus a model of solvation, 3 runs (41 atoms): 975 to 1,806 s each on 32 vCPUs (AMD EPYC).", "convergence of saddles, with the descents to their ends, by B3LYP-D4 in C-PCM water, in PySCF, 13 runs (41 atoms): 1,042 to 6,193 s each on 16 vCPUs (AMD EPYC, Intel Xeon).", "relaxation of the lowest candidates by B3LYP-D4 in C-PCM water, in PySCF, 10 runs (41 atoms): 459 to 2,037 s each on 16 vCPUs (AMD EPYC, Intel Xeon).", "search by a learned potential (OrbMol-v2) plus a model of solvation, 11 runs (14 to 41 atoms): 78 to 2,496 s each on 16 vCPUs (AMD EPYC, Intel Xeon).", "vibrations by B3LYP-D4 in C-PCM water, in PySCF, 12 runs (41 atoms): 927 to 2,053 s each on 32 vCPUs (AMD EPYC, Intel Xeon).", "def2-TZVPD single points in PySCF, in four functionals in SMD water, and in ωB97M-V also in C-PCM and a vacuum, 9 runs (41 atoms): 936 to 1,698 s each on 16 vCPUs (AMD EPYC, Intel Xeon).", "relaxation of the lowest candidates by B3LYP-D4 in C-PCM water, in PySCF, 3 runs (18 to 24 atoms): 136 to 383 s each on 8 vCPUs (AMD EPYC, Intel Xeon).", "vibrations by B3LYP-D4 in C-PCM water, in PySCF, 5 runs (17 to 24 atoms): 212 to 552 s each on 16 vCPUs (AMD EPYC).", "def2-TZVPD single points in PySCF, in four functionals in SMD water, and in ωB97M-V also in C-PCM and a vacuum, 7 runs (8 to 24 atoms): 140 to 845 s each on 4 vCPUs (AMD EPYC, Intel Xeon).", "relaxation of the lowest candidates by B3LYP-D4 in C-PCM water, in PySCF, 4 runs (8 to 17 atoms): 66 to 276 s each on 4 vCPUs (AMD EPYC, Intel Xeon).", "search by a learned potential (OrbMol-v2) plus a model of solvation (8 atoms): 161 s on 4 vCPUs (AMD EPYC).", "vibrations by B3LYP-D4 in C-PCM water, in PySCF, 2 runs (8 to 14 atoms): 79 to 261 s each on 4 vCPUs (AMD EPYC, Intel Xeon)."]}